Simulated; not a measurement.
{"formula": "Pd6AuZn5", "space_group": "Immm", "property": "orbital make-up of the electronic states", "method": {"name": "r²SCAN, with Löwdin's projections of the states", "program": "our DFT code", "known_error": "In our tests on 61 crystals, our DFT code and VASP agreed within 0.05 eV on a centre and 1 point on a share nine times in ten, but another choice of orbitals often changes a share by 10 to 60% of itself, and typically moves a centre by 0.1 eV, or by 0.3 for an early metal's d and 0.7 for a metal's p."}, "notes": ["Our DFT code projects the states on free atoms' orbitals, made orthogonal by Löwdin's method, and our own script averages over energy, so counts and shares are approximate.", "A shell's centre is the mean energy of the middle 80% of its filled states, over all its element's atoms, and its marks are the means around their 10% and 90% points. Its count includes its share of the bonds, so a formally empty shell has one too.", "In our tests against measurement (in arXiv:1505.05245 and arXiv:2007.11150), r²SCAN put the d states of Zn and Cd 1.6 to 3.2 eV too high.", "Energies are from the Fermi level, and states are counted down to −12 eV, or −17 for Zn 3d. A shell may have gaps between its marks, so its centre is a mean and needn't be a level. Weight in a distant band can pull a mark far out, and the centre too.", "Densities of states are of both spins, and are converged to about 5%, except beside narrow peaks and in dips. Those at the Fermi level are averaged over about 0.1 eV, so beside a steep edge they take in its tail.", "These states are calculated without spin–orbit coupling, which would split Au 5d."], "caution": "Some of these results are doubtful; see the notes after them.", "values": {"filled_shells": {"Pd 4d": {"electrons_per_atom": 9.6, "centre_eV": -3.06, "lower_mark_eV": -5.4, "upper_mark_eV": -1.6}, "Au 5d": {"electrons_per_atom": 9.8, "centre_eV": -4.55, "lower_mark_eV": -6.1, "upper_mark_eV": -2.0}, "Zn 3d": {"electrons_per_atom": 10.0, "centre_eV": -7.37, "lower_mark_eV": -7.7, "upper_mark_eV": -6.5}}, "states_at_the_fermi_level_per_eV_per_atom": 0.21, "mean_states_per_eV_per_atom_in_ranges_from_the_fermi_level": {"−1.5 to 0 eV": 0.4, "−0.3 to 0 eV": 0.22, "0 to 0.3 eV": 0.2, "0 to 1.5 eV": 0.28}, "shares_at_the_fermi_level_percent": {"Pd 4d": 27, "Au 5d": 3, "Zn 3d": 1, "the rest": 69}, "states_at_the_fermi_level_per_eV_per_atom_of_its_element": {"Pd 4d": 0.11, "Au 5d": 0.075, "Zn 3d": 0.006}}, "structure": {"cell": {"a": 4.119, "b": 6.846, "c": 12.203}, "sites": [["Pd", "4g", 0, 0.2742, 0], ["Pd", "8l", 0, 0.2337, 0.3291], ["Au", "2b", 0, 0.5, 0.5], ["Zn", "2c", 0.5, 0.5, 0], ["Zn", "4i", 0, 0, 0.1568], ["Zn", "4j", 0.5, 0, 0.3266]], "relaxed_in": "r²SCAN", "starting_structure": "a calculated one from the Alexandria database"}, "ground_state": {"method": "r²SCAN", "program": "our DFT code", "energy_above_hull_meV_per_atom": 0, "magnetic_order": "none"}, "notes_on_the_results": {"notes": ["Within 1.5 eV of the Fermi level the density of states, per eV and atom and averaged over about 0.1 eV, is highest (0.89) at −1.40 eV. Within 1.5 eV of the Fermi level it is lowest (0.19) at +0.15 eV.", "The rest of the states lies in shells that aren't named, such as most elements' outer s, or in no orbital, as between the atoms. At the Fermi level it is so large that the named shells are a poor description. Most metals' empty p shells aren't projected on, so their neighbours' counts and shares take in part of that weight."]}, "run_times": {"this_property": ["Our DFT code, r²SCAN single point with density of states (12 atoms, 9×9×9 k-mesh, 17×17×17 k-mesh for the density of states): 78 s on 16 vCPUs (AMD EPYC)."]}}